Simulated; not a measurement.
{"formula": "BaInGaF6", "space_group": "P3m1", "property": "surface energy and band edges", "of": {"face": "(1 0 -1 1)", "terminations": ["F, with In (out of InF) at 0.28 Å and 2 F at 1.61 Å beneath it as cut", "F (out of InF), with Ba at 0.67 Å beneath it as cut"]}, "method": {"name": "r²SCAN on a slab", "program": "dft"}, "notes": ["The cut isn't flat, but goes round some atoms.", "The slab's two sides differ, so its energy and stress are their means, and any pair of numbers is in the order of the terminations.", "The slab is bare and stoichiometric. A learned potential (PET-OMat) chose its cut.", "The remaining notes are on the crystal's structure and ground state.", "The gap of a halide in r²SCAN is typically 25 to 35% too narrow, by our tests."], "caution": "Some of these results are doubtful; see the notes after them.", "structure": {"cell": {"a": 5.736, "c": 4.709}, "sites": [["Ba", "1a", 0, 0, 0], ["In", "1b", "1/3", "2/3", 0.4682], ["Ga", "1c", "2/3", "1/3", 0.6732], ["F", "3d", 0.5093, 0.4907, 0.9032], ["F", "3d", 0.8302, 0.1698, 0.4653]], "relaxed_in": "r²SCAN", "starting_structure": "a calculated one from the Alexandria database", "slab": {"atoms": 45, "thickness_A": 17.1, "surface_cell": {"a": 5.74, "b": 7.42, "gamma": 112.7}}}, "values": {"mean_surface_energy_J_per_m2": null, "ionisation_energy_eV": null, "electron_affinity_eV": null}, "ground_state": {"method": "r²SCAN", "program": "dft", "energy_above_hull_meV_per_atom": 43, "magnetic_order": "none"}, "notes_on_the_results": {"notes": ["Those differ slightly, which adds to the error of any difference between the runs, and can by itself fail a check.", "As cut, the slab has an electric field inside, from a polar cut or from charge that passes between its sides, and it wasn't relaxed. Another termination of this face needn't have one. Such a field tilts a slab's levels, and makes its energy depend on its thickness. So its figures are unreliable, and none is given as a value.", "The cut breaks 17.8 Ba–F (2.76 to 3.03 Å) and 15.3 In–F (2.69 to 2.87 Å) bonds per nm², besides 2.5 In–F (3.18 Å) contacts, for the two new faces together."], "on_the_method": {"known_error": "None applies, since it gives no value."}}, "run_times": {"this_property": ["The learned potential PET-OMat, first guess at the structure, which DFT may not use (9 atoms): 11 s on 4 vCPUs (Intel Xeon).", "The learned potential PET-OMat, screening and relaxations of candidate slabs, 6 runs (at most 128 atoms): from 83 s (1 face) to 5.8 min (12 faces) on 16 vCPUs (Intel Xeon), summing to 13 min.", "r²SCAN single point, 18 runs: from 7 s (9 atoms, 1,400 k-points) to 3.3 min (72 atoms, 50 k-points, cell with vacuum) on 16 vCPUs, summing to 14 min.", "r²SCAN single point, 7 runs: from 7 s (9 atoms, 96 k-points) to 41 s (45 atoms, 16 k-points, cell with vacuum) on 4 vCPUs, summing to 92 s.", "r²SCAN single point, 2 runs (45 atoms, cell with vacuum): 65 s (20 k-points) and 3.5 min (120 k-points) on 16 vCPUs (AMD EPYC).", "r²SCAN relaxation in a fixed cell, 4 runs (6 k-points, cell with vacuum): from 43 s (54 atoms, 6 steps) to 2.1 min (81 atoms, 10 steps) on 16 vCPUs (AMD EPYC), summing to 4.7 min.", "r²SCAN single point with band energies, 2 runs (81 atoms, 9 k-points, bands at 17 k-points, cell with vacuum): 2.1 to 2.3 min each on 16 vCPUs (AMD EPYC).", "r²SCAN single point with band energies, 2 runs (9 atoms, bands at 1 k-point): 5 s (48 k-points) and 5 s (80 k-points) on 4 vCPUs (AMD EPYC).", "HSE06 single point (9 atoms, 48 k-points): 9 s on 16 vCPUs (AMD EPYC).", "HSE06 single point (54 atoms, 4 k-points, cell with vacuum): 54 s on 16 vCPUs (AMD EPYC).", "Together these used 11 vCPU-hours.", "These runs were for 8 cuts of its faces together."]}}